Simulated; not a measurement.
{"formula": "LiCdBO3", "space_group": "P-1", "property": "Seebeck coefficient against doping and temperature", "of": {"carriers": "electrons"}, "method": {"name": "Boltzmann equation at a constant relaxation time, on r²SCAN's bands with spin–orbit coupling", "program": "The DFT code and BoltzTraP2 26.3.1", "known_error": "In our only tests with gaps over 1 eV in r²SCAN, on three oxides and TiCoSb, whose gaps reach 2.2 eV, it fell short of all 14 measured coefficients, typically by a third."}, "notes": ["BoltzTraP2 interpolated the bands from 415 k-points that symmetry leaves distinct, and misses further points near the edges by about 1 meV.", "Each mass is that of one parabolic band with as many electrons and the same conductivity or Seebeck coefficient.", "The values without an axis are for grains of all orientations side by side. In so low a symmetry the axes are the conductivity's principal ones, which are found anew at each doping and temperature.", "While one sign of carrier conducts, the coefficient depends on how the relaxation time changes with energy, and not on its length. The second set of values has scattering in proportion to the density of states, which in doped crystals missed measurements by more, nearly always falling short, and sometimes had the wrong sign.", "The highest power factor is sought among the dopings of 10¹⁷ to 10²¹ per cm³ that give the coefficient the carriers' own sign, and leave the Fermi level within 0.5 eV of the gap.", "Doping only moves the Fermi level in the static crystal's bands, which is crude at 10²¹ per cm³. Phonon drag and polarons are left out, and whether the crystal can be so doped or so heated isn't calculated.", "The remaining notes are on the crystal's structure and ground state.", "The gap in r²SCAN is typically 20 to 30% too narrow, by our tests."], "caution": "Some of these results are doubtful; see the notes after them.", "values": {"net_doping_per_cm3": [1e+18, 1e+19, 1e+20, 1e+21], "seebeck_coefficient_microvolt_per_K": {"300 K": [-400, -210, -67, null], "600 K": [-490, -295, -122, null], "900 K": [-544, -347, -164, null]}, "seebeck_coefficient_with_scattering_by_density_of_states_microvolt_per_K": {"300 K": [-351, -167, -43, null], "600 K": [-442, -248, -86, null], "900 K": [-494, -298, -121, null]}, "seebeck_coefficient_by_axis_microvolt_per_K": {"best conducting": {"300 K": [-400, -210, -67, null], "600 K": [-490, -295, -122, null], "900 K": [-544, -347, -164, null]}, "second": {"300 K": [-400, -210, -67, null], "600 K": [-490, -295, -122, null], "900 K": [-544, -347, -163, null]}, "third": {"300 K": [-400, -210, -67, null], "600 K": [-490, -295, -122, null], "900 K": [-544, -347, -164, null]}}, "conductivity_over_relaxation_time_1e18_per_ohm_m_s": {"300 K": [0.058, 0.57, 5.5, null], "600 K": [0.056, 0.56, 5.4, null], "900 K": [0.055, 0.55, 5.3, null]}, "conductivity_over_relaxation_time_by_axis_1e18_per_ohm_m_s": {"best conducting": {"300 K": [0.062, 0.61, 5.9, null], "600 K": [0.06, 0.6, 5.8, null], "900 K": [0.059, 0.58, 5.7, null]}, "second": {"300 K": [0.059, 0.59, 5.7, null], "600 K": [0.058, 0.57, 5.6, null], "900 K": [0.056, 0.56, 5.5, null]}, "third": {"300 K": [0.052, 0.52, 5.0, null], "600 K": [0.05, 0.5, 4.9, null], "900 K": [0.049, 0.49, 4.8, null]}}, "fermi_level_above_the_conduction_band_bottom_eV": {"300 K": [-0.05, 0.02, 0.15, null], "600 K": [-0.16, -0.04, 0.14, null], "900 K": [-0.3, -0.11, 0.12, null]}, "conductivity_mass_in_electron_masses": {"300 K": [0.49, 0.49, 0.51, null], "600 K": [0.5, 0.5, 0.52, null], "900 K": [0.52, 0.52, 0.53, null]}, "seebeck_mass_in_electron_masses": {"300 K": [0.48, 0.48, 0.49, null], "600 K": [0.49, 0.49, 0.49, null], "900 K": [0.49, 0.49, 0.5, null]}, "highest_power_factor_over_relaxation_time_1e10_W_per_m_K2_s": {"300 K": 2.9, "600 K": 8.1, "900 K": 15}, "doping_at_that_power_factor_per_cm3": {"300 K": 3e+19, "600 K": 9e+19, "900 K": 2e+20}, "seebeck_coefficient_at_that_power_factor_microvolt_per_K": {"300 K": -130, "600 K": -131, "900 K": -135}, "gap_of_these_bands_eV": 3.1}, "structure": {"cell": {"a": 5.2, "b": 5.248, "c": 6.106, "alpha": 89.5, "beta": 67.56, "gamma": 60.96}, "sites": [["Li", "2i", 0.0657, 0.3651, 0.1654], ["Cd", "2i", 0.3437, 0.7411, 0.2656], ["B", "2i", 0.3016, 0.933, 0.7675], ["O", "2i", 0.1303, 0.8558, 0.6821], ["O", "2i", 0.2234, 0.224, 0.8038], ["O", "2i", 0.4589, 0.2839, 0.1762]], "relaxed_in": "r²SCAN", "starting_structure": "a measured one from the Crystallography Open Database"}, "ground_state": {"method": "r²SCAN", "program": "dft", "energy_above_hull_meV_per_atom": 0, "magnetic_order": "none"}, "notes_on_the_results": {"notes": ["The bands have a gap of 3.10 eV, against a gap of 3.10 eV without spin–orbit coupling.", "Within 0.3 eV of their bottom, the conduction bands have minima at Γ (one valley).", "A null Seebeck coefficient at one doping is where the Fermi level would lie over 0.5 eV beyond the gap, which wasn't calculated."]}, "run_times": {"this_property": ["r²SCAN+SOC single point with band energies, 3 runs (12 atoms, 80 k-points): from 16 s (bands at 62 k-points) to 29 s (bands at 245 k-points) on 16 vCPUs (Intel Xeon), summing to 70 s.", "BoltzTraP2, band interpolation and Boltzmann transport (12 atoms, 7 bands, 415 irreducible k-points): 11 s on 4 vCPUs (AMD EPYC).", "BoltzTraP2, band interpolation and search for valleys (12 atoms, 7 bands, 415 irreducible k-points): 7 s on 4 vCPUs (AMD EPYC).", "Together these used 20 vCPU-minutes."]}}